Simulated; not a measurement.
{"formula": "Li2PtIn", "space_group": "F-43m", "property": "surface energy and work function", "of": {"face": "(1 1 1)", "terminations": ["Li, with In at 0.91 Å beneath it as cut", "Li, with Pt at 0.91 Å beneath it as cut"]}, "method": {"name": "r²SCAN on a slab", "program": "dft", "known_error": "In our r²SCAN tests, work functions were 0.2 eV too low on average and up to 0.7 (37 faces of 16 crystals), and five elements' mean surface energies within 21% of measurement; compounds' are untested."}, "notes": ["The surface stress is rough: in our test on one face of a metal, it went from 0.8 to 1.9 N/m with the mesh and the thickness.", "The cut breaks 23.1 Li–In (2.74 to 3.16 Å), 23.1 Li–Pt (2.74 to 3.16 Å), 17.3 Li–Li (2.74 Å) and 5.8 Pt–In (2.74 Å) bonds per nm², for the two new faces together.", "The slab's two sides differ, so its energy and stress are their means, and any pair of numbers is in the order of the terminations.", "The slab is bare and stoichiometric. A learned potential (PET-OMat) chose its cut and starting positions, from which r²SCAN relaxed it, with its middle held. A reconstruction may have been missed, and no other thickness was tried.", "The values leave out spin–orbit coupling."], "values": {"mean_surface_energy_J_per_m2": 0.8, "work_function_eV": [2.88, 2.72], "mean_tensile_surface_stress_averaged_over_directions_N_per_m": -0.3, "outer_atoms_move_out_from_slab_middle_A": [{"Li": -0.06}, {"Li": -0.07}]}, "structure": {"cell": {"a": 6.327}, "sites": [["Li", "4a", 0, 0, 0], ["Li", "4c", 0.25, 0.25, 0.25], ["Pt", "4b", 0.5, 0.5, 0.5], ["In", "4d", 0.75, 0.75, 0.75]], "relaxed_in": "r²SCAN", "starting_structure": "a calculated one from the Materials Project", "slab": {"atoms": 16, "thickness_A": 14.6, "surface_cell": {"a": 4.47, "b": 4.47, "gamma": 120.0}}}, "ground_state": {"method": "r²SCAN", "program": "dft", "energy_above_hull_meV_per_atom": 0, "magnetic_order": "none"}, "notes_on_the_results": {"notes": ["Another cut of this face gives 0.94 J/m², as the mean of its two sides."]}, "run_times": {"this_property": ["The learned potential PET-OMat, first guess at the structure, which DFT may not use (4 atoms): 11 s on 4 vCPUs (AMD EPYC).", "The learned potential PET-OMat, screening and relaxations of candidate slabs, 3 runs (at most 112 atoms): from 19 s (1 face) to 1.9 min (8 faces) on 16 vCPUs (AMD EPYC), summing to 2.9 min.", "r²SCAN relaxation in a fixed cell, 2 runs (cell with vacuum, 4 steps): 27 s (16 atoms, 81 k-points) and 4.9 min (28 atoms, 54 k-points) on 4 vCPUs.", "r²SCAN relaxation in a fixed cell, 3 runs (cell with vacuum, 4 steps): from 23 s (20 atoms, 81 k-points) to 60 s (40 atoms, 36 k-points) on 16 vCPUs, summing to 1.9 min.", "r²SCAN single point, 3 runs (cell with vacuum): from 10 s (16 atoms, 169 k-points) to 2.5 min (40 atoms, 81 k-points) on 16 vCPUs (Intel Xeon), summing to 3.2 min.", "r²SCAN single point, 7 runs: from 39 s (4 atoms, 3,042 k-points) to 5.0 min (32 atoms, 91 k-points, cell with vacuum) on 4 vCPUs, summing to 15 min.", "Together these used 3.5 vCPU-hours.", "These runs were for 5 cuts of its faces together."]}}